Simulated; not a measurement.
{"formula": "Y3Ir3Ga", "space_group": "Cmcm", "property": "orbital make-up of the electronic states", "method": {"name": "r²SCAN, with Löwdin's projections of the states", "program": "our DFT code", "known_error": "In our tests on 61 crystals, our DFT code and VASP agreed within 0.05 eV on a centre and 1 point on a share nine times in ten, but another choice of orbitals often changes a share by 10 to 60% of itself, and typically moves a centre by 0.1 eV, or by 0.3 for an early metal's d and 0.7 for a metal's p."}, "notes": ["Our DFT code projects the states on free atoms' orbitals, made orthogonal by Löwdin's method, and our own script averages over energy, so counts and shares are approximate.", "A shell's centre is the mean energy of the middle 80% of its filled states, over all its element's atoms, and its marks are the means around their 10% and 90% points. Its count includes its share of the bonds, so a formally empty shell has one too.", "Energies are from the Fermi level, and states are counted down to −12 eV, or −17 for Y 4d, Ga 4s and Ga 4p. A shell may have gaps between its marks, so its centre is a mean and needn't be a level. Weight in a distant band can pull a mark far out, and the centre too.", "Densities of states are of both spins, and are converged to about 5%, except beside narrow peaks and in dips. Those at the Fermi level are averaged over about 0.1 eV, so beside a steep edge they take in its tail.", "The rest of the states lies in shells that aren't named, such as most elements' outer s, or in no orbital, as between the atoms. Most metals' empty p shells aren't projected on, so their neighbours' counts and shares take in part of that weight.", "The d shell of Y is wide enough to take in part of the neighbours' states, so its weight in the filled states and at the Fermi level can be too high.", "These states are calculated without spin–orbit coupling, which would split Ir 5d."], "values": {"filled_shells": {"Y 4d": {"electrons_per_atom": 2.0, "centre_eV": -2.63, "lower_mark_eV": -5.0, "upper_mark_eV": -0.4}, "Ir 5d": {"electrons_per_atom": 8.1, "centre_eV": -2.76, "lower_mark_eV": -4.2, "upper_mark_eV": -1.1}, "Ga 4s": {"electrons_per_atom": 1.2, "centre_eV": -7.27, "lower_mark_eV": -8.5, "upper_mark_eV": -2.4}, "Ga 4p": {"electrons_per_atom": 2.2, "centre_eV": -3.52, "lower_mark_eV": -5.6, "upper_mark_eV": -1.0}}, "states_at_the_fermi_level_per_eV_per_atom": 0.52, "mean_states_per_eV_per_atom_in_ranges_from_the_fermi_level": {"−1.5 to 0 eV": 0.62, "−0.3 to 0 eV": 0.51, "0 to 0.3 eV": 0.62, "0 to 1.5 eV": 0.75}, "shares_at_the_fermi_level_percent": {"Y 4d": 43, "Ir 5d": 31, "Ga 4p": 8, "Ga 4s": 1, "the rest": 17}, "states_at_the_fermi_level_per_eV_per_atom_of_its_element": {"Y 4d": 0.52, "Ir 5d": 0.38, "Ga 4s": 0.053, "Ga 4p": 0.3}}, "structure": {"cell": {"a": 4.114, "b": 10.236, "c": 13.711}, "sites": [["Y", "4c", 0, 0.0146, 0.25], ["Y", "8f", 0, 0.2956, 0.1059], ["Ir", "4c", 0, 0.7304, 0.25], ["Ir", "8f", 0, 0.4139, 0.5884], ["Ga", "4a", 0, 0, 0]], "relaxed_in": "r²SCAN", "starting_structure": "a calculated one from the Alexandria database"}, "ground_state": {"method": "r²SCAN", "program": "our DFT code", "energy_above_hull_meV_per_atom": 8, "magnetic_order": "none"}, "notes_on_the_results": {"notes": ["Within 1.5 eV of the Fermi level the density of states, per eV and atom and averaged over about 0.1 eV, is highest (0.94) at +0.80 eV. Within 1.5 eV of the Fermi level it is lowest (0.49) at −0.10 eV."]}, "run_times": {"this_property": ["Our DFT code, r²SCAN single point with density of states (14 atoms, 243 k-points, 1,445-point k-mesh for the density of states): 44 s on 16 vCPUs (AMD EPYC)."]}}